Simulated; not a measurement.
{"material": "amorphous SiO₂/largely crystalline HfO₂ with an oxide layer of 75% Sr and 25% Eu", "family": "dipole layers between amorphous silica and largely crystalline hafnia", "design": {"dopant": "Eu", "codopant": "Sr", "share": 75}, "added_cations_1e14_per_cm2": {"Eu": 1.81, "Sr": 5.44}, "method": "Learned potentials made this structure. NEP89 quenched the two films, and PET-MAD relaxed them, and then, with every mass set to 25 u, melted the middle of the stack at 5000 K, held it at 3200 K for 4.5 ps, cooled it to 1400 K in 9 ps and then to 100 K, and relaxed it. r²SCAN in VASP at 420 eV (PAW, Γ point, dipole correction) then relaxed it for up to 12 steps, towards 0.12 eV/Å. Atoms tagged 0 stayed where the potentials put them, and those tagged 2 moved as one body. A threshold shift is the vacuum step of a blank, which is the same stack with a layer of HfO₂, less this stack's. The learned potential is poor for open 4f shells, so it melted Y in place of Eu, and only the DFT relaxation tells the two apart. There Eu is trivalent, with its 4f electrons held in the core, so their levels are left out of the gap. Our DFT code has no PAW file of Eu, Gd or Yb with 4f in the core, so VASP calculated these cells. The undoped ones are our DFT code's.", "check_against_measurements": "This method missed its check: for six elements, differences between mean shifts were 0.32 V off, where 0.25 was allowed and predicting no change gives 0.44. That supports a large change's direction, and not its size. The other quantities are unchecked. No measured shift was compared for Eu. Measured with Sr alone, in other stacks: the most negative of five caps of unknown dose (Kirsch et al., Applied Physics Letters, 2008), whose shifts were 0.25 to 0.6 V in size (Sivasubramani et al., VLSI Symposium 2007).", "limits": "There is no silicon channel, gate metal or fixed charge, and the layer was put at the interface by hand. The potentials have no explicit long-range electrostatics. PET-MAD's energies favour large dipoles more than r²SCAN's do, so it probably exaggerates differences between layers. The slab's free faces can set its gap. The melt's height is fixed by an assumed volume for each oxide, which the added thickness mostly repeats.", "note": "This is one small glass. Its step scatters from glass to glass by 0.6 to 1.2 V, depending on the layer, so only the mean of many is a prediction. A state's shares are of its weight inside VASP's PAW spheres, and another division would give other shares.", "zero_of_the_shifts": "The blank only adds HfO₂ to HfO₂, which should shift nothing, yet its vacuum step lies 0.26 ± 0.05 V from that of the stack with no layer, for an unknown cause. So the zero of these shifts is unsure by about that much, and those from the blank were mostly more negative than the measured ones.", "threshold_shift_of_all_cells_V": {"mean": -1.008, "standard_error": 0.083, "cells": 128, "mean_from_the_stack_with_no_layer": -0.743}, "r2SCAN": {"vacuum_step_hafnia_less_silica_eV": -0.227, "slab_gap_eV": 4.21, "highest_filled_state_shares": {"O": 0.91, "Si": 0.0, "Hf": 0.09, "Sr": 0.0, "Eu": 0.0}, "lowest_empty_state_shares": {"O": 0.48, "Si": 0.16, "Hf": 0.11, "Sr": 0.19, "Eu": 0.05}, "threshold_shift_V": -1.156, "largest_force_left_eV_per_angstrom": 0.109, "dopants": {"Eu": {"effective_coordination_number": 5.83, "oxygen_bond_angstrom": 2.321, "share_of_its_oxygens_on_Si": 0.82, "share_of_its_oxygens_on_Hf": 0.45}, "Sr": {"effective_coordination_number": 4.99, "oxygen_bond_angstrom": 2.531, "share_of_its_oxygens_on_Si": 0.6, "share_of_its_oxygens_on_Hf": 0.47}}, "Si_O_Si_bridges": 39, "oxygens_on_one_Si": 17, "O_O_bonds": 0}, "structure_from_the_learned_potentials": {"cell_angstrom": [10.5, 10.5, 29.0], "elements": "O O O O O O O O Si O Si O O O Si O Si O O Si O Si O O Si Si Si O O O Si O O O Si O Si O O O Si O O O O O O O O Si Si Si Si O Si O O O O Si O O Si O Si O Si O O O Si Si Hf O O Hf Hf O O O O Hf O O O O O Hf O Hf O O O O Hf O O Hf O Hf O Hf O O O O O O Hf O O O O Hf Hf Hf O Hf O O Hf O O O Hf O Hf O O O Hf Hf O O Hf O Hf O O O Hf O Hf O O Sr Sr O Eu O Sr O O O Eu O Sr Sr O Sr O", "tags": "00101010110110110010100000011110010101010110100010100010111100111010101121212222121221211112112121121212221122221211212211212212212211211112121111111111111111111", "positions_angstrom": [[5.346, 7.885, 5.415], [6.791, 5.822, 5.816], [9.762, 0.036, 11.736], [0.037, 2.566, 6.631], [3.081, 3.594, 12.294], [3.437, 4.273, 8.05], [9.343, 1.438, 9.55], [1.665, 0.792, 5.663], [3.915, 4.869, 11.952], [6.696, 2.343, 9.751], [1.586, 2.216, 6.425], [7.301, 5.047, 9.814], [8.001, 8.545, 11.864], [2.336, 8.826, 7.161], [7.762, 1.151, 9.355], [1.705, 3.579, 9.735], [7.77, 0.373, 6.264], [4.191, 5.452, 5.791], [5.386, 4.117, 11.237], [1.474, 7.513, 7.638], [6.28, 9.478, 15.404], [8.383, 5.905, 6.085], [7.542, 0.557, 7.859], [5.347, 9.317, 7.611], [9.937, 8.491, 5.875], [5.214, 8.133, 8.726], [2.143, 9.734, 5.8], [0.018, 2.665, 11.482], [5.301, 8.656, 12.278], [3.863, 8.328, 9.618], [8.18, 10.201, 11.91], [5.153, 6.782, 7.811], [8.458, 3.424, 7.95], [5.253, 1.464, 11.921], [2.932, 2.97, 8.865], [7.395, 0.087, 10.537], [5.375, 6.476, 6.214], [6.644, 6.398, 11.887], [8.534, 5.994, 7.71], [3.54, 5.868, 10.692], [9.028, 3.075, 6.452], [1.522, 8.828, 14.526], [9.86, 4.771, 9.731], [8.937, 9.77, 5.965], [0.762, 5.155, 11.834], [9.098, 7.178, 5.338], [3.725, 9.862, 5.359], [1.899, 6.135, 6.858], [7.693, 0.221, 13.331], [8.52, 4.809, 8.821], [6.493, 7.958, 11.473], [2.922, 4.879, 6.619], [5.168, 9.394, 5.983], [10.449, 7.977, 7.33], [5.212, 9.154, 16.589], [0.84, 8.941, 5.096], [6.38, 8.055, 9.835], [1.362, 0.628, 10.325], [6.118, 9.154, 17.955], [10.46, 1.179, 10.736], [6.382, 10.398, 5.55], [2.355, 1.893, 7.811], [2.831, 7.282, 10.356], [4.086, 2.272, 9.748], [0.714, 7.469, 14.958], [8.192, 1.866, 5.756], [5.387, 2.464, 10.71], [2.261, 3.598, 5.827], [1.602, 7.209, 9.255], [8.988, 4.465, 5.601], [0.499, 4.054, 10.715], [6.944, 4.897, 11.376], [3.935, 2.439, 23.479], [7.035, 2.817, 17.941], [2.646, 4.192, 23.849], [8.02, 5.824, 19.759], [1.269, 4.191, 22.379], [0.147, 9.442, 22.082], [7.927, 5.935, 21.888], [7.921, 9.436, 21.888], [7.164, 5.722, 17.98], [3.931, 9.439, 23.48], [4.341, 7.77, 16.097], [5.4, 5.94, 22.081], [5.086, 7.69, 23.9], [4.848, 4.598, 16.315], [2.673, 9.44, 21.896], [3.642, 2.704, 16.424], [4.055, 0.609, 19.908], [0.414, 0.576, 18.239], [6.507, 4.214, 20.197], [7.891, 7.688, 23.84], [9.543, 1.874, 18.651], [1.992, 4.195, 20.105], [1.268, 7.692, 22.381], [0.316, 0.192, 16.27], [2.64, 0.69, 23.85], [2.979, 9.492, 19.856], [7.028, 7.646, 20.252], [3.937, 5.939, 23.477], [1.829, 6.395, 18.018], [6.52, 4.191, 22.374], [7.023, 0.674, 20.181], [10.332, 7.692, 23.904], [5.087, 4.19, 23.901], [2.643, 7.692, 23.852], [1.407, 7.744, 20.241], [9.097, 4.126, 19.946], [9.18, 9.439, 23.472], [2.677, 5.943, 21.895], [0.149, 2.442, 22.083], [5.396, 9.442, 22.084], [1.787, 9.418, 18.164], [9.182, 2.441, 23.472], [7.44, 9.384, 19.438], [2.277, 10.414, 15.556], [5.083, 0.691, 23.903], [2.906, 2.217, 19.738], [7.89, 0.692, 23.837], [10.33, 0.691, 23.901], [3.318, 5.945, 16.657], [2.313, 4.214, 16.294], [7.893, 4.193, 23.85], [9.371, 9.405, 18.663], [6.513, 0.692, 22.371], [7.924, 2.449, 21.888], [0.351, 7.87, 18.382], [0.152, 5.943, 22.088], [10.334, 4.189, 23.903], [1.416, 0.676, 20.203], [1.266, 0.691, 22.379], [9.181, 5.939, 23.474], [1.902, 1.95, 17.94], [5.159, 2.285, 15.134], [6.516, 7.691, 22.371], [9.702, 6.458, 18.99], [2.861, 6.224, 19.843], [4.025, 10.325, 16.623], [0.003, 7.702, 16.402], [2.675, 2.438, 21.897], [7.94, 2.511, 19.656], [5.397, 2.442, 22.083], [5.798, 4.329, 18.213], [4.24, 2.897, 18.376], [4.012, 7.85, 19.939], [8.809, 9.411, 15.256], [0.331, 4.183, 18.3], [1.999, 6.434, 14.942], [5.541, 0.53, 13.965], [10.01, 7.284, 13.929], [1.408, 3.876, 13.887], [7.693, 4.081, 12.466], [4.369, 5.724, 13.242], [3.562, 10.083, 13.862], [3.583, 7.873, 13.683], [4.197, 5.653, 18.504], [10.303, 7.323, 11.604], [6.244, 4.286, 14.428], [2.362, 1.794, 15.096], [3.321, 10.461, 11.287], [2.325, 7.982, 11.712]]}, "structure_after_r2SCAN": {"cell_angstrom": [10.5, 10.5, 29.0], "elements": "O O O O O O O O Si O Si O O O Si O Si O O Si O Si O O Si Si Si O O O Si O O O Si O Si O O O Si O O O O O O O O Si Si Si Si O Si O O O O Si O O Si O Si O Si O O O Si Si Hf O O Hf Hf O O O O Hf O O O O O Hf O Hf O O O O Hf O O Hf O Hf O Hf O O O O O O Hf O O O O Hf Hf Hf O Hf O O Hf O O O Hf O Hf O O O Hf Hf O O Hf O Hf O O O Hf O Hf O O Sr Sr O Eu O Sr O O O Eu O Sr Sr O Sr O", "tags": "00101010110110110010100000011110010101010110100010100010111100111010101121212222121221211112112121121212221122221211212211212212212211211112121111111111111111111", "positions_angstrom": [[5.346, 7.885, 5.415], [6.791, 5.822, 5.816], [9.735, 0.088, 11.75], [0.037, 2.566, 6.631], [3.045, 3.567, 12.231], [3.437, 4.273, 8.05], [9.333, 1.459, 9.54], [1.665, 0.792, 5.663], [3.909, 4.838, 11.948], [6.688, 2.352, 9.717], [1.586, 2.216, 6.425], [7.314, 5.028, 9.831], [7.973, 8.574, 11.853], [2.336, 8.826, 7.161], [7.758, 1.16, 9.351], [1.692, 3.583, 9.697], [7.77, 0.373, 6.264], [4.191, 5.452, 5.791], [5.378, 4.101, 11.221], [1.474, 7.513, 7.638], [6.064, 9.233, 15.228], [8.383, 5.905, 6.085], [7.542, 0.557, 7.859], [5.347, 9.317, 7.611], [9.937, 8.491, 5.875], [5.214, 8.133, 8.726], [2.143, 9.734, 5.8], [0.021, 2.693, 11.459], [5.257, 8.683, 12.2], [3.853, 8.3, 9.594], [8.157, 10.227, 11.929], [5.153, 6.782, 7.811], [8.458, 3.424, 7.95], [5.246, 1.44, 11.868], [2.932, 2.97, 8.865], [7.395, 0.111, 10.54], [5.375, 6.476, 6.214], [6.607, 6.42, 11.841], [8.534, 5.994, 7.71], [3.554, 5.86, 10.692], [9.028, 3.075, 6.452], [1.435, 8.771, 14.47], [9.874, 4.79, 9.698], [8.937, 9.77, 5.965], [0.788, 5.191, 11.777], [9.098, 7.178, 5.338], [3.725, 9.862, 5.359], [1.899, 6.135, 6.858], [7.643, 0.219, 13.348], [8.52, 4.809, 8.821], [6.476, 7.983, 11.446], [2.922, 4.879, 6.619], [5.168, 9.394, 5.983], [10.449, 7.977, 7.33], [5.052, 9.066, 16.498], [0.84, 8.941, 5.096], [6.404, 8.078, 9.801], [1.326, 0.626, 10.288], [6.023, 9.159, 17.808], [10.442, 1.197, 10.728], [6.382, 10.398, 5.55], [2.355, 1.893, 7.811], [2.824, 7.256, 10.346], [4.088, 2.268, 9.722], [0.576, 7.426, 14.821], [8.192, 1.866, 5.756], [5.385, 2.462, 10.684], [2.261, 3.598, 5.827], [1.6, 7.181, 9.237], [8.988, 4.465, 5.601], [0.509, 4.076, 10.68], [6.915, 4.906, 11.391], [3.721, 2.433, 23.266], [6.852, 2.842, 17.731], [2.432, 4.186, 23.636], [7.804, 5.834, 19.557], [1.056, 4.185, 22.166], [-0.066, 9.435, 21.87], [7.714, 5.928, 21.676], [7.708, 9.43, 21.675], [6.932, 5.715, 17.785], [3.718, 9.433, 23.267], [4.126, 7.701, 16.096], [5.187, 5.934, 21.868], [4.872, 7.683, 23.687], [4.609, 4.57, 16.191], [2.46, 9.433, 21.684], [3.459, 2.691, 16.308], [3.827, 0.594, 19.739], [0.214, 0.57, 18.06], [6.3, 4.207, 20.009], [7.678, 7.682, 23.628], [9.344, 1.87, 18.448], [1.764, 4.178, 19.916], [1.055, 7.686, 22.168], [0.128, 0.185, 16.097], [2.427, 0.683, 23.638], [2.769, 9.481, 19.656], [6.828, 7.642, 20.06], [3.724, 5.933, 23.264], [1.615, 6.377, 17.862], [6.307, 4.185, 22.161], [6.835, 0.683, 19.979], [10.118, 7.686, 23.691], [4.874, 4.184, 23.689], [2.43, 7.686, 23.64], [1.198, 7.759, 20.042], [8.875, 4.136, 19.719], [8.966, 9.433, 23.259], [2.464, 5.937, 21.683], [-0.064, 2.436, 21.87], [5.182, 9.435, 21.871], [1.602, 9.419, 17.925], [8.968, 2.434, 23.26], [7.311, 9.39, 19.319], [2.108, 10.384, 15.472], [4.87, 0.684, 23.691], [2.696, 2.2, 19.56], [7.677, 0.686, 23.624], [10.117, 0.684, 23.688], [3.096, 5.891, 16.531], [2.081, 4.17, 16.187], [7.68, 4.187, 23.637], [9.212, 9.418, 18.486], [6.3, 0.685, 22.159], [7.71, 2.442, 21.676], [0.164, 7.863, 18.216], [-0.061, 5.936, 21.875], [10.121, 4.183, 23.69], [1.201, 0.653, 19.998], [1.053, 0.685, 22.166], [8.968, 5.932, 23.262], [1.731, 1.913, 17.756], [5.04, 2.293, 15.097], [6.302, 7.685, 22.158], [9.461, 6.496, 18.786], [2.644, 6.215, 19.664], [3.908, 10.278, 16.468], [-0.174, 7.634, 16.25], [2.462, 2.431, 21.684], [7.75, 2.512, 19.447], [5.184, 2.435, 21.871], [5.584, 4.316, 18.073], [4.062, 2.864, 18.242], [3.787, 7.84, 19.716], [8.606, 9.308, 15.254], [0.124, 4.182, 18.09], [1.841, 6.367, 14.813], [5.415, 0.51, 13.952], [9.886, 7.265, 13.776], [1.28, 3.8, 13.789], [7.672, 4.112, 12.496], [4.387, 5.668, 13.238], [3.391, 10.096, 13.743], [3.552, 7.854, 13.661], [3.967, 5.58, 18.376], [10.268, 7.342, 11.488], [6.264, 4.268, 14.528], [2.228, 1.754, 14.974], [3.293, 10.436, 11.24], [2.279, 7.978, 11.667]]}, "run_times": ["melt and quench of 2 cells with the learned potential PET-MAD, 64 runs (161 atoms): 1,931 to 5,747 s each on 4 vCPUs (AMD EPYC, Intel Xeon).", "r²SCAN relaxation in VASP, 128 runs (161 atoms): 1,063 to 5,224 s each on 16 vCPUs (AMD EPYC, Intel Xeon).", "HSE06 single point in VASP, 4 runs (161 atoms): 1,303 to 2,457 s each on 16 vCPUs (AMD EPYC, Intel Xeon)."]}